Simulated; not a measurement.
{"capacitor": "A film of wurtzite AlN (0001), 8 cation planes thick, at the polar bulk's lattice, between Ru(0001) electrodes, with 1/3 N added for each outermost cation at the top face", "model": "It's a periodic stack at 0 K, which starts as one domain with abrupt, coherent interfaces, though the search may move their outermost anions. One slab of the electrode joins the film's top to the next image's bottom, which shorts the capacitor. The cell's area is 25.0 Å², each plane has 3 of the film's cations, and the electrodes are strained onto it. Unless a change is named, the film starts stoichiometric, in whole bilayers. Polarisation is counted from the flat, layered form's, so it points to the metal-polar face.", "method": "Plane-wave PAW DFT in VASP 6.6.1 at 520 eV, with 6 irreducible k-points, Gaussian smearing of 0.15 eV and no spin. For each face the learned potential PET-MAD proposed structures, from a basin-hopping search of the registry and the outermost atoms' places, at one orientation of the electrode. Where it found several low ones, they were ranked by three DFT steps each, in a film of 6 cation planes whose middle was held as in the bulk. The whole stack's atoms and its third cell vector were then relaxed in r²SCAN+rVV10, with PET-MAD proposing the steps. Every other method is a single point on that structure. A barrier is the distance from the Fermi level to the film's band edge, extrapolated to its outermost cations along the straight line of the electrostatic potential at its middle's atoms, whose slope is the field. In a polar (001) fluorite that line is fitted with a tail from each face, which falls to 31% a plane, so its field is the one that the middle would have without the faces' distortions. r²SCAN+rVV10's edges are those of a crystal that repeats the film's middle, on a Γ-centred mesh and without spin–orbit coupling. Each other method's edges are those, moved by its difference from r²SCAN+rVV10 in the bulk. r²SCAN+rVV10, PBEsol, LDA and RPBE, whose gaps are too small, are each self-consistent in the whole stack, as is TASK, whose gap is wider. The values with HSE06's edges keep r²SCAN+rVV10's potential and Fermi level in the stack. The polarisation is the Berry phase of the crystal that repeats the middle, and the displacement field adds the electrons' response to the film's field, by PBEsol's optical permittivity. A layer's offset is null where it lacks a fifth or more of the bulk's anions. A contact is a pair within 1.2 times the sum of its covalent radii, and isn't a bond where anions lie between two metals.", "known_errors": "These ideal interfaces miss our marks against measured ones, which are rough, oxidised and full of defects. Our 52 barriers with HSE06's edges are a mean of 0.6 eV (28%) off, counting three that we couldn't calculate as wholly wrong, and their changes between electrodes 0.47 eV (94%), with 71% of signs right. In GaN the Fermi level always came out too near the valence band, by up to 1.2 eV. In our own tests, HSE06 in the whole stack differed from its edges alone by a mean of 0.15 eV, and by up to 0.7 (25%). An electrode twice as thick moved two stacks' barriers by up to 0.07 eV (3%), and Quantum ESPRESSO matched VASP's PBEsol barriers to a mean of 0.01 eV (under 1%). The barriers' changes on switching also miss our mark. Eight are a mean of 0.7 eV (130%) from measured ones, which is worse than guessing no change. SrRuO₃'s screening length on BaTiO₃ is 2.1 and 3.4 times two measured ones. An electrode twice as thick moved two stacks' changes by 0.05 eV (14 and 10%). The four built-in voltages that we checked against measurements were a mean of 1.3 V (about 190%) off, and two had the wrong sign. These energies have no measured values to be checked against. Faces of nearly the same energy can have very different barriers, and the search can miss a lower one. Between HfO₂, Hf₀.₅Zr₀.₅O₂ and ZrO₂ on one electrode, beyond the usual shift between those films, 30% of the barriers differed by over 0.25 eV (14% of their mean), and the worst by 2.5 eV, which can reverse the change on switching. So such a difference may come from the face that was found, and not from the film or electrode.", "numerical_checks": {"polarised_upwards": "The relaxation took 7 DFT points, and left a largest force of 0.024 eV/Å. A single point with spin ended with no moment over 0.05 µB. A finer k-mesh moves PBEsol's barriers by up to 0.022 eV (0.5% of its gap), and the voltage across the film from -0.067 to -0.085 V (by 27%).", "polarised_downwards": "The relaxation took 12 DFT points, and left a largest force of 0.027 eV/Å. A single point with spin ended with no moment over 0.05 µB. A finer k-mesh moves PBEsol's barriers by up to 0.034 eV (0.8% of its gap), and the voltage across the film from -0.678 to -0.654 V (by 3%)."}, "doubts": ["Some of these results are doubtful; see the notes after them."], "the_film's_bulk": {"lattice": "stress-free", "atoms_in_its_cell": 4, "that_cell's_r²SCAN+rVV10_edges_A": [3.101, 3.101, 4.968], "angles_deg": [90.0, 90.0, 120.0], "gaps_eV": {"r²SCAN+rVV10": 4.93, "PBEsol": 4.22, "LDA": 4.32, "RPBE": 4.34, "TASK": 6.01, "HSE06": 5.67}, "the_polar_phase's_r²SCAN+rVV10_polarisation_across_the_film_uC_per_cm2": 135.2, "its_PBEsol_optical_permittivity": 4.7}, "the_electrodes": {"crystal": "hcp Ru", "face": "Ru(0001)", "r²SCAN+rVV10_bulk_a_b_c_A": [2.699, 2.699, 4.255], "principal_strains_to_fit_the_film_percent": [-0.5, -0.5], "atomic_planes": 6, "atoms_in_its_first_plane": {"Ru": 4}}, "on_switching": {"about": "Each polarity has its own lowest interfaces, so these include any change in their bonding or registry, which a real electrode may not follow. The effective screening length is ε₀ times the barrier's change over the displacement field's, and is negative where that bonding outweighs the imperfect screening.", "the_bottom_electrode": {"electron_barrier_with_the_polarisation_pointing_away_less_towards_it_eV": {"r²SCAN+rVV10": -0.1, "PBEsol": -0.13, "LDA": -0.11, "RPBE": -0.12, "TASK": -0.08, "the_methods_agree_in_sign": "yes", "PBEsol_on_a_finer_k-mesh": -0.08}, "r²SCAN+rVV10_effective_screening_length_A": -0.003}, "the_top_electrode": {"electron_barrier_with_the_polarisation_pointing_away_less_towards_it_eV": {"r²SCAN+rVV10": -0.47, "PBEsol": -0.48, "LDA": -0.45, "RPBE": -0.47, "TASK": -0.48, "the_methods_agree_in_sign": "yes", "PBEsol_on_a_finer_k-mesh": -0.49}, "r²SCAN+rVV10_effective_screening_length_A": -0.015}, "built-in_voltage_as_the_top's_electron_barrier_less_the_bottom's_interpolated_to_no_displacement_field_V": {"r²SCAN+rVV10": -0.41, "PBEsol": -0.37, "LDA": -0.36, "RPBE": -0.37, "TASK": -0.45, "the_methods_agree_in_sign": "yes"}, "mean_of_the_two_electron_barriers_upwards_less_downwards_eV": {"r²SCAN+rVV10": 0.19, "PBEsol": 0.17, "LDA": 0.17, "RPBE": 0.17, "TASK": 0.2, "the_methods_agree_in_sign": "yes"}, "energy_polarised_upwards_less_downwards_J_per_m2": {"r²SCAN+rVV10": -1.17, "PBEsol": -1.01, "LDA": -1.06, "RPBE": -0.94, "the_methods_agree_in_sign": "yes", "PBEsol_on_a_finer_k-mesh": -0.99}, "r²SCAN+rVV10_voltage_on_the_top_electrode_that_would_make_both_equally_stable_to_first_order_V": 0.43}, "what_the_change_does": {"about": "These are against the same capacitor with no change. The changed face was searched afresh, so they include any change in its reconstruction or registry, which can outweigh a small change's own effect. The N comes from N₂ at 0 K, with no zero-point energy or correction of the molecule's binding.", "without_the_change": "It stays polar, with 100% of the bulk's polarisation across its middle.", "polarised_upwards": {"outcome": "It stays polar, with 100% of the bulk's polarisation across its middle.", "shift_of_the_top's_electron_barrier_eV": {"r²SCAN+rVV10": -0.22, "PBEsol": -0.19, "LDA": -0.19, "RPBE": -0.2, "TASK": -0.24, "the_methods_agree_in_sign": "yes"}, "energy_of_the_change_eV_for_each_atom_added": {"r²SCAN+rVV10": -1.16, "PBEsol": -1.07, "LDA": -1.49, "RPBE": -0.37, "the_methods_agree_in_sign": "yes", "PBEsol_on_a_finer_k-mesh": -1.04}}, "polarised_downwards": {"outcome": "It stays polar, with 101% of the bulk's polarisation across its middle.", "shift_of_the_top's_electron_barrier_eV": {"r²SCAN+rVV10": -0.53, "PBEsol": -0.48, "LDA": -0.48, "RPBE": -0.49, "TASK": -0.59, "the_methods_agree_in_sign": "yes"}, "energy_of_the_change_eV_for_each_atom_added": {"r²SCAN+rVV10": 0.66, "PBEsol": 0.51, "LDA": 0.16, "RPBE": 1.1, "the_methods_agree_in_sign": "yes", "PBEsol_on_a_finer_k-mesh": 0.5}}}, "polarised_upwards": {"outcome": "It stays polar, with 100% of the bulk's polarisation across its middle.", "between_the_outermost_cation_planes_A": 17.39, "barriers_at_the_bottom_and_top_eV": {"HSE06's edges on r²SCAN+rVV10's line-up": {"for_electrons": [3.2, 3.07], "for_holes": [2.47, 2.6]}, "r²SCAN+rVV10": {"for_electrons": [3.1, 2.97], "for_holes": [1.82, 1.95]}, "PBEsol": {"for_electrons": [2.58, 2.51], "for_holes": [1.64, 1.71]}, "LDA": {"for_electrons": [2.68, 2.6], "for_holes": [1.64, 1.72]}, "RPBE": {"for_electrons": [2.67, 2.59], "for_holes": [1.67, 1.75]}, "TASK": {"for_electrons": [3.95, 3.77], "for_holes": [2.06, 2.24]}, "PBEsol_on_a_finer_k-mesh": {"for_electrons": [2.6, 2.52], "for_holes": [1.62, 1.7]}}, "upward_field_in_the_film_MV_per_cm": {"r²SCAN+rVV10": -0.7, "PBEsol": -0.4, "LDA": -0.5, "RPBE": -0.5, "TASK": -1.0}, "r²SCAN+rVV10_in_the_middle": {"upward_polarisation_of_its_structure_at_no_field_uC_per_cm2": 134.7, "upward_displacement_field_uC_per_cm2": 134.4, "strain_across_the_film_percent": -0.1}, "r²SCAN+rVV10_cation_planes_from_the_bottom": {"height_A": [0.0, 2.48, 4.97, 7.45, 9.93, 12.41, 14.89, 17.39], "cations'_offset_above_their_layer's_anions_A": [0.56, 0.58, 0.58, 0.58, 0.58, 0.59, 0.59, 0.6], "that_offset_in_the_bulk_A": [0.59, 0.59, 0.59, 0.59, 0.59, 0.59, 0.59, 0.59], "states_at_the_Fermi_level_per_eV_and_cation": [0.006, 0.0006, 5.9e-05, 9.6e-06, 2.4e-05, 0.00028, 0.0019, 0.014], "cations'_mean_Bader_charge_e": [2.39, 2.4, 2.4, 2.4, 2.4, 2.4, 2.4, 2.28]}, "r²SCAN+rVV10_interfaces": {"bottom": {"outermost_cations_to_the_electrode's_first_plane_A": 2.64, "that_plane's_buckling_A": 0.07, "outermost_non-metals'_heights_beyond_those_cations_A": {"N": [0.54, 0.56, 0.58]}, "contacts_from_the_film_to_the_electrode": [{"pair": "N–Ru", "per_nm2": 12.0, "shortest_and_mean_A": [2.17, 2.21]}, {"pair": "Al–Ru", "per_nm2": 16.0, "shortest_and_mean_A": [2.81, 2.91]}], "Bader_charge_of_the_electrode's_nearer_half_e_per_nm2": 2.94, "outermost_non-metals'_mean_Bader_charges_e": {"N": -2.08}, "search": "PET-MAD relaxed 192 structures, and DFT tried 2. In J/m² over the chosen one they had 0.00, 0.01 in r²SCAN+rVV10, roughly, and 0.00, 0.09 on PET-MAD."}, "top": {"outermost_cations_to_the_electrode's_first_plane_A": 2.79, "that_plane's_buckling_A": 0.05, "outermost_non-metals'_heights_beyond_those_cations_A": {"N": [-0.6, -0.6, -0.6, 1.69]}, "contacts_from_the_film_to_the_electrode": [{"pair": "N–Ru", "per_nm2": 12.0, "shortest_and_mean_A": [1.96, 1.97]}, {"pair": "Al–Ru", "per_nm2": 16.0, "shortest_and_mean_A": [2.73, 2.99]}], "Bader_charge_of_the_electrode's_nearer_half_e_per_nm2": -0.41, "outermost_non-metals'_mean_Bader_charges_e": {"N": -2.11}, "search": "PET-MAD relaxed 192 structures, and DFT tried 2. In J/m² over the chosen one they had 0.00, 0.29 in r²SCAN+rVV10, roughly, and 0.00, 0.19 on PET-MAD."}}, "r²SCAN+rVV10_structure": {"formula": "N25Al24Ru24", "cell_A": [[0.0, 5.371, 0.0], [-4.651, 2.685, 0.0], [2.497, 0.449, 33.404]], "atoms_x_y_z_A": "Ru -1.63 4.46 -6.83; Ru -1.63 1.80 -6.83; Ru -3.94 3.14 -6.83; Ru -3.96 5.82 -6.80; Ru -3.18 4.50 -4.70; Ru -0.87 3.12 -4.69; Ru -0.83 5.82 -4.69; Ru -3.17 7.16 -4.68; Ru -1.64 4.48 -2.68; Ru -3.83 3.19 -2.65; Ru -1.62 1.66 -2.63; Ru -4.06 5.89 -2.61; N -3.07 3.56 -0.58; N -1.52 0.90 -0.56; N -4.60 6.25 -0.54; Al -4.62 2.67 0.00; Al -1.51 2.68 0.00; Al -3.06 5.35 0.00; N -4.61 2.67 1.90; N -1.51 2.68 1.90; N -3.05 5.35 1.90; Al -1.51 0.89 2.48; Al -4.61 6.25 2.48; Al -3.06 3.57 2.49; N -1.51 0.89 4.38; N -3.06 3.57 4.38; N -4.61 6.25 4.38; Al -1.51 2.68 4.96; Al -4.61 2.67 4.97; Al -3.06 5.36 4.97; N -4.61 2.67 6.86; N -1.51 2.68 6.86; N -3.06 5.36 6.86; Al -1.51 0.89 7.44; Al -3.06 3.57 7.45; Al -4.61 6.26 7.45; N -1.51 0.89 9.34; N -3.06 3.57 9.34; N -4.61 6.26 9.34; Al -4.61 2.68 9.93; Al -1.51 2.67 9.93; Al -3.06 5.36 9.93; N -4.61 2.68 11.82; N -1.51 2.67 11.82; N -3.05 5.36 11.82; Al -3.06 3.57 12.40; Al -4.61 6.26 12.40; Al -1.51 0.89 12.42; N -3.06 3.57 14.29; N -4.61 6.26 14.29; N -1.51 0.89 14.34; Al -4.59 2.67 14.89; Al -1.51 2.70 14.89; Al -3.08 5.35 14.90; N -4.58 2.66 16.79; N -1.51 2.71 16.79; N -3.08 5.35 16.80; Al -1.50 0.89 17.24; Al -4.61 6.26 17.45; Al -3.06 3.57 17.48; N -1.47 0.90 19.08; Ru -0.65 4.84 20.16; Ru -0.63 2.32 20.16; Ru -3.10 6.28 20.17; Ru -3.01 3.58 20.21; Ru -3.79 4.93 22.26; Ru -1.45 3.59 22.26; Ru -3.79 2.23 22.27; Ru -1.45 0.90 22.33; Ru -3.01 6.27 24.40; Ru -0.68 4.92 24.40; Ru -0.68 2.24 24.40; Ru -3.00 3.59 24.48"}}, "polarised_downwards": {"outcome": "It stays polar, with 101% of the bulk's polarisation across its middle.", "between_the_outermost_cation_planes_A": 17.46, "barriers_at_the_bottom_and_top_eV": {"HSE06's edges on r²SCAN+rVV10's line-up": {"for_electrons": [3.3, 2.6], "for_holes": [2.4, 3.09]}, "r²SCAN+rVV10": {"for_electrons": [3.2, 2.5], "for_holes": [1.75, 2.44]}, "PBEsol": {"for_electrons": [2.71, 2.04], "for_holes": [1.53, 2.21]}, "LDA": {"for_electrons": [2.8, 2.14], "for_holes": [1.55, 2.2]}, "RPBE": {"for_electrons": [2.79, 2.12], "for_holes": [1.57, 2.24]}, "TASK": {"for_electrons": [4.03, 3.3], "for_holes": [2.0, 2.73]}, "PBEsol_on_a_finer_k-mesh": {"for_electrons": [2.68, 2.03], "for_holes": [1.56, 2.22]}}, "upward_field_in_the_film_MV_per_cm": {"r²SCAN+rVV10": -4.0, "PBEsol": -3.9, "LDA": -3.7, "RPBE": -3.9, "TASK": -4.2}, "r²SCAN+rVV10_in_the_middle": {"upward_polarisation_of_its_structure_at_no_field_uC_per_cm2": -136.9, "upward_displacement_field_uC_per_cm2": -138.6, "strain_across_the_film_percent": 0.1}, "r²SCAN+rVV10_cation_planes_from_the_bottom": {"height_A": [0.0, 2.53, 5.02, 7.51, 10.0, 12.48, 14.97, 17.46], "cations'_offset_above_their_layer's_anions_A": [-0.64, -0.6, -0.6, -0.6, -0.6, -0.6, -0.6, -0.56], "that_offset_in_the_bulk_A": [-0.59, -0.59, -0.59, -0.59, -0.59, -0.59, -0.59, -0.59], "states_at_the_Fermi_level_per_eV_and_cation": [0.013, 0.0036, 0.00033, 3.6e-05, 1.2e-05, 6.3e-05, 0.00058, 0.0081], "cations'_mean_Bader_charge_e": [2.28, 2.4, 2.4, 2.4, 2.4, 2.4, 2.4, 2.39]}, "r²SCAN+rVV10_interfaces": {"bottom": {"outermost_cations_to_the_electrode's_first_plane_A": 2.49, "that_plane's_buckling_A": 0.05, "outermost_non-metals'_heights_beyond_those_cations_A": {"N": [-0.65, -0.65, -0.61]}, "contacts_from_the_film_to_the_electrode": [{"pair": "Al–Ru", "per_nm2": 24.0, "shortest_and_mean_A": [2.62, 2.88]}], "Bader_charge_of_the_electrode's_nearer_half_e_per_nm2": -5.52, "outermost_non-metals'_mean_Bader_charges_e": {"N": -2.38}, "search": "Of 192 structures relaxed on PET-MAD, no other was distinct and low enough to try in DFT."}, "top": {"outermost_cations_to_the_electrode's_first_plane_A": 2.92, "that_plane's_buckling_A": 0.07, "outermost_non-metals'_heights_beyond_those_cations_A": {"N": [0.39, 0.61, 0.67, 1.8]}, "contacts_from_the_film_to_the_electrode": [{"pair": "N–Ru", "per_nm2": 16.0, "shortest_and_mean_A": [1.98, 2.05]}, {"pair": "Al–Ru", "per_nm2": 12.0, "shortest_and_mean_A": [3.06, 3.08]}], "bonds_between_non-metals": [{"pair": "N–N", "per_nm2": 4.0, "shortest_and_mean_A": [1.41, 1.41]}], "Bader_charge_of_the_electrode's_nearer_half_e_per_nm2": 3.99, "outermost_non-metals'_mean_Bader_charges_e": {"N": -1.62}, "search": "Of 192 structures relaxed on PET-MAD, no other was distinct and low enough to try in DFT."}}, "r²SCAN+rVV10_structure": {"formula": "N25Al24Ru24", "cell_A": [[0.0, 5.371, 0.0], [-4.651, 2.685, 0.0], [1.077, 0.682, 33.464]], "atoms_x_y_z_A": "Ru -0.33 2.48 -6.70; Ru -2.64 6.50 -6.70; Ru -0.31 5.17 -6.69; Ru -2.65 3.82 -6.69; Ru -4.18 6.51 -4.59; Ru -4.20 3.84 -4.58; Ru -1.86 5.15 -4.58; Ru -1.87 2.48 -4.57; Ru -0.32 2.49 -2.51; Ru -2.63 6.52 -2.51; Ru -0.32 5.18 -2.47; Ru -2.63 3.81 -2.47; Al -1.54 4.49 -0.01; Al -3.06 1.83 0.00; Al -4.61 4.51 0.00; N -4.63 2.71 0.61; N -3.07 5.40 0.65; N -1.52 2.71 0.65; Al -4.62 2.71 2.52; Al -3.07 5.40 2.54; Al -1.52 2.71 2.54; N -3.07 1.82 3.13; N -1.52 4.51 3.13; N -4.62 4.50 3.13; Al -3.07 1.82 5.02; Al -1.52 4.51 5.02; Al -4.62 4.50 5.02; N -4.62 2.71 5.62; N -3.07 5.40 5.62; N -1.52 2.71 5.62; Al -4.62 2.72 7.51; Al -3.07 5.40 7.51; Al -1.52 2.71 7.51; N -1.52 4.51 8.10; N -3.07 1.82 8.11; N -4.62 4.51 8.11; Al -1.52 4.51 9.99; Al -3.07 1.82 10.00; Al -4.62 4.51 10.00; N -4.62 2.72 10.59; N -3.07 5.40 10.59; N -1.52 2.72 10.59; Al -4.62 2.72 12.48; Al -3.07 5.40 12.48; Al -1.52 2.72 12.48; N -3.07 1.82 13.07; N -4.62 4.51 13.07; N -1.52 4.51 13.09; Al -4.62 4.51 14.95; Al -3.07 1.83 14.96; Al -1.52 4.51 14.98; N -3.08 5.41 15.56; N -4.61 2.73 15.57; N -1.51 2.71 15.57; Al -3.14 5.45 17.45; Al -4.54 2.76 17.46; Al -1.52 2.63 17.47; N -1.52 4.51 17.85; N -3.07 1.82 18.07; N -4.61 4.51 18.13; N -1.56 4.51 19.26; Ru -3.11 1.82 20.33; Ru -3.22 4.50 20.36; Ru -0.77 0.55 20.40; Ru -0.76 3.11 20.41; Ru -1.57 4.51 22.43; Ru -3.89 3.16 22.46; Ru -3.88 5.84 22.46; Ru -1.57 1.82 22.47; Ru -3.13 4.50 24.60; Ru -0.79 0.48 24.60; Ru -0.78 3.16 24.60; Ru -3.11 1.82 24.66"}}, "notes_on_the_results": {"doubts": ["In the capacitor that it's compared with, a finer k-mesh moves PBEsol's barriers by up to 0.036 eV (0.9% of its gap), and the voltage across the film from 0.184 to 0.132 V (by 28%)."]}, "run_times": ["r²SCAN+rVV10 relaxation of the film's bulk crystal in VASP (4 atoms): 126 s on 32 vCPUs (AMD EPYC).", "r²SCAN+rVV10, PBEsol, LDA, RPBE, TASK band edges of the film's bulk crystal in VASP (4 atoms): 22 s on 32 vCPUs (AMD EPYC).", "HSE06 band edges of the film's bulk crystal in VASP (4 atoms): 49 s on 32 vCPUs (AMD EPYC).", "r²SCAN+rVV10 Berry phases and PBEsol optical permittivity of the film's bulk crystal in VASP (4 atoms): 206 s on 32 vCPUs (Intel Xeon).", "r²SCAN+rVV10 relaxation of an electrode's bulk crystal in VASP (2 atoms): 217 s on 16 vCPUs (AMD EPYC).", "r²SCAN+rVV10 relaxation and single points of a molecule in VASP (2 atoms): 178 s on 16 vCPUs (AMD EPYC).", "search for an interface's structure with the learned potential PET-MAD, 4 runs (48 to 49 atoms): 222 to 278 s each on 32 vCPUs (AMD EPYC).", "first relaxation of a capacitor with the learned potential PET-MAD, 7 runs (60 to 73 atoms): 10 to 20 s each on 8 vCPUs (AMD EPYC, Intel Xeon).", "r²SCAN+rVV10 relaxation of a capacitor in VASP, with steps from PET-MAD, 7 runs (60 to 73 atoms): 562 to 1,550 s each on 32 vCPUs (AMD EPYC, Intel Xeon).", "r²SCAN+rVV10 single point of a capacitor in VASP, with Bader charges by critic2, 3 runs (72 to 73 atoms): 260 to 375 s each on 32 vCPUs (AMD EPYC).", "PBEsol, LDA, RPBE single points of a capacitor in VASP, 3 runs (72 to 73 atoms): 253 to 412 s each on 32 vCPUs (AMD EPYC).", "PBEsol single point of a capacitor in VASP, 3 runs (72 to 73 atoms): 264 to 343 s each on 32 vCPUs (AMD EPYC, Intel Xeon).", "r²SCAN+rVV10 single point of a capacitor with spin in VASP, 3 runs (72 to 73 atoms): 650 to 896 s each on 32 vCPUs (AMD EPYC, Intel Xeon).", "TASK single point of a capacitor in VASP, 3 runs (72 to 73 atoms): 246 to 333 s each on 32 vCPUs (AMD EPYC).", "r²SCAN+rVV10 band edges and Berry phase of a crystal that repeats the film's middle in VASP, 3 runs (4 atoms): 42 to 59 s each on 32 vCPUs (AMD EPYC, Intel Xeon)."]}